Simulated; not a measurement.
{"formula": "La3Au3Sb4", "space_group": "I-43d", "property": "surface energy and band edges", "of": {"face": "(1 1 0)", "termination": "half a plane of Sb, with LaAu at 0.90 Å beneath it as cut"}, "method": {"name": "r²SCAN+rVV10 on a slab, with HSE06 for the band edges that are marked so", "program": "dft", "known_error": "In our tests on ten faces, ionisation energies were on average 0.4 eV off in HSE06 and 0.8 in r²SCAN, and up to 1.1 and 1.7 too low (MgO), and seven faces' affinities 0.3 and 0.4 eV off on average, and up to 0.9 and 1.2; the surface energy is untested."}, "notes": ["The band edges are the crystal's own, and leave out the face's states in the gap.", "The cut leaves half of one plane on each side, and a face that ends in a whole plane can have very different values.", "The cut breaks 16.4 La–Sb (3.50 to 3.53 Å), 5.5 Au–Sb (2.84 Å) and 5.5 La–Au (3.11 Å) bonds per nm², for the two new faces together.", "The slab is bare and stoichiometric. A learned potential (PET-OMat) chose its cut and starting positions, from which r²SCAN+rVV10 relaxed it, with its middle held. A reconstruction may have been missed.", "The remaining notes are on the crystal's structure and ground state.", "Without spin–orbit coupling, a narrow gap in r²SCAN+rVV10 of a compound of Sb, Te, Hg or Tl can be too wide as well as too narrow.", "With spin–orbit coupling a gap in r²SCAN+rVV10 is usually too narrow, so it needn't be nearer the real one than the gap without."], "caution": "The crystal's structure or ground state is in some doubt; see the notes after the results.", "structure": {"cell": {"a": 10.158}, "sites": [["La", "12a", 0.375, 0, 0.25], ["Au", "12b", 0.875, 0, 0.25], ["Sb", "16c", 0.0846, 0.0846, 0.0846]], "relaxed_in": "r²SCAN+rVV10", "starting_structure": "a calculated one from the Materials Project", "slab": {"atoms": 60, "thickness_A": 21.5, "surface_cell": {"a": 8.8, "b": 8.8, "gamma": 109.5}}}, "values": {"surface_energy_J_per_m2": 1.15, "ionisation_energy_eV": 4.85, "electron_affinity_eV": 4.1, "ionisation_energy_hse06_eV": 4.93, "electron_affinity_hse06_eV": 4.02, "gap_at_face_eV": 0.35, "filled_surface_states_above_valence_top_eV": 0.19, "empty_surface_states_below_conduction_bottom_eV": 0.22, "tensile_surface_stress_averaged_over_directions_N_per_m": 1.7, "outer_atoms_move_out_from_slab_middle_A": {"Sb": 0.0}}, "ground_state": {"method": "r²SCAN+rVV10", "program": "dft", "energy_above_hull_meV_per_atom": 0, "magnetic_order": "none"}, "notes_on_the_results": {"notes": ["The values leave out spin–orbit coupling, which takes the crystal's gap from 0.75 to 0.64 eV, and can move both band edges.", "Another cut of this face gives 1.19 J/m², as the mean of its two sides.", "The remaining notes are on the crystal's structure and ground state.", "The ground state's band edges weren't searched for again with spin–orbit coupling, so its gap with that may be too wide."]}, "run_times": {"this_property": ["The learned potential PET-OMat, first guess at the structure, which DFT may not use (20 atoms): 6 s on 4 vCPUs (AMD EPYC).", "The learned potential PET-OMat, screening and relaxations of candidate slabs, 3 runs (at most 128 atoms): from 76 s (1 face) to 4.5 min (7 faces) on 16 vCPUs (AMD EPYC), summing to 7.6 min.", "r²SCAN+rVV10 single point, 24 runs: from 21 s (40 atoms, 4 k-points, cell with vacuum) to 6.8 min (100 atoms, 28 k-points, cell with vacuum) on 16 vCPUs (AMD EPYC), summing to 69 min.", "r²SCAN+rVV10 single point, 2 runs (20 atoms): 59 s (63 k-points) and 75 s (80 k-points) on 4 vCPUs (AMD EPYC).", "r²SCAN+rVV10 relaxation in a fixed cell, 11 runs (cell with vacuum): from 82 s (60 atoms, 6 k-points, 6 steps) to 9.8 min (100 atoms, 15 k-points, 6 steps) on 16 vCPUs (AMD EPYC), summing to 39 min.", "HSE06 single point with band energies (20 atoms, 3×3×3 k-mesh, bands at 3 k-points): 70 s on 16 vCPUs (AMD EPYC).", "r²SCAN+rVV10 single point with band energies, 2 runs (20 atoms, bands at 1 k-point): 19 s (3×3×3 k-mesh) and 23 s (32 k-points) on 4 vCPUs (AMD EPYC).", "r²SCAN+rVV10 single point with band energies (60 atoms, 16 k-points, bands at 20 k-points, cell with vacuum): 4.4 min on 16 vCPUs (AMD EPYC).", "HSE06 single point, 4 runs (cell with vacuum): from 95 s (40 atoms, 4 k-points) to 13 min (60 atoms, 6 k-points) on 16 vCPUs (AMD EPYC), summing to 24 min.", "Together these used 39 vCPU-hours.", "These runs were for 6 cuts of its faces together."]}}